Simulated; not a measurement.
{"series": "MoO2(acac)2* → MoO2(CH3C(O)CHC(CH2)O)(acac)* + H* (acac is acetylacetonate, C5H7O2), on the clean faces of conductors", "what_changes": "the face", "about": "These values are gathered from the members' own records, and the series may have further members that aren't given here. A pair of members is compared in the methods that have both. The methods disagree on it if two put it in opposite orders, each by more than any stated margin, and it's otherwise too close to tell if one is within that margin. Signs are counted likewise. A percentage is null where the mean size is within the margin. Agreement between methods doesn't show that they're right.", "quantities": [{"quantity": "the reaction's energy, in eV", "methods_and_checks": ["Plane-wave PAW DFT. rev-vdW-DF2 made the structures and vibrations, from starts that learned potentials proposed, and r²SCAN+rVV10, optB88-vdW and RPBE are single points on those structures. optB88-vdW is close kin to rev-vdW-DF2, so their agreement shows little, and RPBE has no dispersion, so it binds large fragments too weakly. A star marks what is adsorbed. Each fragment is alone in its cell on a clean face, where a film that grows is crowded and rough. Energies are electronic, with no zero-point energy unless they say so. Against 9 binding energies of H, O and small molecules on Ru, Rh and Ir, derived from measurements, the mean absolute error was 0.33 eV (29% of the mean size) in rev-vdW-DF2, 0.49 (43%) in r²SCAN+rVV10, 0.33 (29%) in optB88-vdW and 0.29 (25%) in RPBE. In rev-vdW-DF2, all of them were too strong. RPBE's error is mostly that of NH₃ and two alkanes, which it binds too weakly or not at all. In rev-vdW-DF2, 7 differences between them of over 0.2 eV (0.61 on average) were 25% off, and 100% had the right sign. So rev-vdW-DF2 missed our pass mark (0.2 eV and 25%, with differences under 50% off and 85% right in sign). Trends between faces are barely tested. No measured case had a halogen, a precursor or a large ligand, or was on Mo or a compound. In all 26 whole reactions that were checked against tabulated enthalpies (of metal halides, carbonyls and RuO₄), all four methods put the way from the gaseous precursor to the film too far uphill, by a mean 1.6 to 1.9 eV a molecule (47% to 57% of the mean size). Their spread doesn't show this error, and how it's shared among the steps is unknown."], "members": [{"member": "Mo(111)", "rev-vdW-DF2": -1.27, "r²SCAN+rVV10": -1.42, "optB88-vdW": -1.08, "RPBE": -0.53}, {"member": "Mo(321)", "rev-vdW-DF2": -1.48, "r²SCAN+rVV10": -1.71, "optB88-vdW": -1.28, "RPBE": -0.7}], "agreement": {"margin": 0.05, "all methods but RPBE": {"on_each_member's_sign": {"agree": 2, "disagree": 0}, "on_each_pair's_order": {"agree": 1, "disagree": 0}}, "all methods": {"on_each_member's_sign": {"agree": 2, "disagree": 0}, "on_each_pair's_order": {"agree": 1, "disagree": 0}}, "r²SCAN+rVV10 against rev-vdW-DF2": {"on_each_member's_sign": {"agree": 2, "disagree": 0}, "on_each_pair's_order": {"agree": 1, "disagree": 0}, "mean_difference": -0.19, "mean_absolute_difference_as_percent_of_the_mean_size": 13.8, "mean_absolute_difference_in_changes_between_members_as_percent_of_their_mean_size": 38.1}, "optB88-vdW against rev-vdW-DF2": {"on_each_member's_sign": {"agree": 2, "disagree": 0}, "on_each_pair's_order": {"agree": 1, "disagree": 0}, "mean_difference": 0.195, "mean_absolute_difference_as_percent_of_the_mean_size": 14.2, "mean_absolute_difference_in_changes_between_members_as_percent_of_their_mean_size": 4.8}, "RPBE against rev-vdW-DF2": {"on_each_member's_sign": {"agree": 2, "disagree": 0}, "on_each_pair's_order": {"agree": 1, "disagree": 0}, "mean_difference": 0.76, "mean_absolute_difference_as_percent_of_the_mean_size": 55.3, "mean_absolute_difference_in_changes_between_members_as_percent_of_their_mean_size": 19.0}}}, {"quantity": "the barrier, as the rise from the reactants to the highest of them, the top and the products, in eV", "methods_and_checks": ["Plane-wave PAW DFT. rev-vdW-DF2 made the structures and vibrations, from starts that learned potentials proposed, and r²SCAN+rVV10, optB88-vdW and RPBE are single points on those structures. optB88-vdW is close kin to rev-vdW-DF2, so their agreement shows little, and RPBE has no dispersion, so it binds large fragments too weakly. A star marks what is adsorbed. Each fragment is alone in its cell on a clean face, where a film that grows is crowded and rough. Energies are electronic, with no zero-point energy unless they say so. Against 15 barriers of small molecules on Ru, Rh, Ir and NiAl, derived from measurements (three are those of functionals that match molecular beams, one of them RPBE), the mean absolute error was 0.41 eV (46% of the mean size) in rev-vdW-DF2, 0.50 (55%) in r²SCAN+rVV10, 0.35 (39%) in optB88-vdW and 0.16 (18%) in RPBE. On average rev-vdW-DF2 put the 7 from the gas 0.56 eV (77%) too low, the 5 splittings on the surface 0.29 eV (31%) too low and the 3 recombinations 0.28 eV (22%) too high. In rev-vdW-DF2, 29 differences between them of over 0.2 eV (0.87 on average) were 58% off, and 86% had the right sign. So rev-vdW-DF2 missed our pass mark (0.2 eV and 25%, with differences under 50% off and 85% right in sign). RPBE met it. Trends between faces are barely tested. No measured case had a halogen, a precursor or a large ligand, or was on Mo or a silicide. In all 26 whole reactions that were checked against tabulated enthalpies (of metal halides, carbonyls and RuO₄), all four methods put the way from the gaseous precursor to the film too far uphill, by a mean 1.6 to 1.9 eV a molecule (47% to 57% of the mean size). Their spread doesn't show this error, and how it's shared among the steps is unknown."], "members": [{"member": "Mo(111)", "rev-vdW-DF2": 0.3, "r²SCAN+rVV10": 0.31, "optB88-vdW": 0.34, "RPBE": 0.34}, {"member": "Mo(321)", "rev-vdW-DF2": 0.59, "r²SCAN+rVV10": 0.5, "optB88-vdW": 0.62, "RPBE": 0.42}], "agreement": {"margin": 0.05, "all methods but RPBE": {"on_each_member's_sign": {"agree": 2, "disagree": 0}, "on_each_pair's_order": {"agree": 1, "disagree": 0}}, "all methods": {"on_each_member's_sign": {"agree": 2, "disagree": 0}, "on_each_pair's_order": {"agree": 1, "disagree": 0}}, "r²SCAN+rVV10 against rev-vdW-DF2": {"on_each_member's_sign": {"agree": 2, "disagree": 0}, "on_each_pair's_order": {"agree": 1, "disagree": 0}, "mean_difference": -0.04, "mean_absolute_difference_as_percent_of_the_mean_size": 11.2, "mean_absolute_difference_in_changes_between_members_as_percent_of_their_mean_size": 34.5}, "optB88-vdW against rev-vdW-DF2": {"on_each_member's_sign": {"agree": 2, "disagree": 0}, "on_each_pair's_order": {"agree": 1, "disagree": 0}, "mean_difference": 0.035, "mean_absolute_difference_as_percent_of_the_mean_size": 7.9, "mean_absolute_difference_in_changes_between_members_as_percent_of_their_mean_size": 3.4}, "RPBE against rev-vdW-DF2": {"on_each_member's_sign": {"agree": 2, "disagree": 0}, "on_each_pair's_order": {"agree": 1, "disagree": 0}, "mean_difference": -0.065, "mean_absolute_difference_as_percent_of_the_mean_size": 23.6, "mean_absolute_difference_in_changes_between_members_as_percent_of_their_mean_size": 72.4}}}]}